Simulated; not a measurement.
{"formula": "CsRb2AlF6", "space_group": "R-3m", "property": "band gap", "method": {"name": "HSE06, without phonons or spin–orbit coupling, but for the values that name the coupling", "program": "dft"}, "notes": ["Coordinates of k are in the reciprocal axes of the conventional cell."], "structure": {"cell": {"a": 5.981, "c": 19.24}, "sites": [["Cs", "3a", 0, 0, 0], ["Rb", "6c", 0, 0, 0.2168], ["Al", "3b", 0, 0, 0.5], ["F", "18h", 0.1439, 0.8561, 0.5544]], "relaxed_in": "r²SCAN", "starting_structure": "a calculated one from the Alexandria database"}, "values": {"band_gap_eV": 7.65, "gap_type": "indirect", "valence_top_at": "zone-boundary point k = (0.5, 0, 0.5)", "conduction_bottom_at": "Γ", "least_direct_gap_eV": 7.68, "least_direct_gap_at": "Γ", "band_gap_with_spin_orbit_eV": 7.64}, "ground_state": {"method": "r²SCAN", "program": "dft", "energy_above_hull_meV_per_atom": 39, "band_gap_eV": 6.44, "magnetic_order": "none"}, "notes_on_the_results": {"notes": ["The gap with spin–orbit coupling is HSE06's, less the 0.01 eV that the coupling takes from the gap in r²SCAN on this structure."], "on_the_method": {"known_error": "In our tests on 19 halides to which it gave over 6 eV, HSE06 was 2 eV narrower than the measured gap on average."}}, "run_times": {"this_property": ["HSE06 single point with band energies (10 atoms, 25 k-points, bands at 3 k-points): 11 s on 16 vCPUs (Intel Xeon).", "r²SCAN+SOC single point with band energies (10 atoms, 4×4×4 k-mesh, with a search for the band edges over many further k-points): 13 s on 16 vCPUs (Intel Xeon).", "Together these used 6.4 vCPU-minutes.", "Of these, the runs added for a study of the band edges with spin–orbit coupling (methods run: r²SCAN+SOC) used 3.5 vCPU-minutes.", "A calculation may also rest on runs that weren't added for it."]}}